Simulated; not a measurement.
{"formula": "CuHgInTe3", "space_group": "Cm", "property": "quasiparticle band gap", "method": {"name": "G₀W₀ from HSE06 with the DFT code's correction for the incomplete basis, without phonons or spin–orbit coupling", "program": "The DFT code, with the basis correction from", "known_error": "In our tests on 40 compounds of Cu, G₀W₀ from HSE06 with the basis correction and the self-energy's diagonal alone missed 27 measured band gaps by 0.2 eV on average (by 5% in the median) and by 0.9 at worst, and was too wide in 20 and too narrow in 7. It lay from 0.15 eV above to 0.96 eV above the 13 measured optical gaps, which excitons can lower, and differed from them by 14% in the median. Spin–orbit coupling was included in 1 of those tests."}, "notes": ["Spin–orbit coupling on Hg, In and Te can narrow the gap by tenths of an eV or more where their p or d states form a band edge, above all a degenerate one.", "The remaining notes are on the crystal's structure and ground state.", "r²SCAN+rVV10 puts Cu's and Ag's filled d levels too high, so such a compound's gap is typically 0.6 to 1.1 eV too narrow, and can close."], "structure": {"cell": {"a": 14.804, "b": 4.451, "c": 6.318, "beta": 115.28}, "sites": [["Cu", "2a", 0, 0, 0], ["Hg", "2a", 0.3403, 0, 0.3237], ["In", "2a", 0.6626, 0, 0.6389], ["Te", "2a", 0.1544, 0, 0.9096], ["Te", "2a", 0.5006, 0, 0.2007], ["Te", "2a", 0.845, 0, 0.605]], "relaxed_in": "r²SCAN+rVV10", "starting_structure": "a calculated one, made by putting other elements into a structure from the Materials Project or the Crystallography Open Database and relaxing it with the learned potential PET-OMat"}, "values": {"band_gap_eV": 0.68, "gap_type": "direct", "valence_top_at": "Γ", "conduction_bottom_at": "Γ", "least_direct_gap_eV": 0.68, "numerical_error_eV": 0.25, "quasiparticle_weight_at_valence_top": 0.75, "quasiparticle_weight_at_conduction_bottom": 0.78, "gap_between_the_same_states_in_HSE06_eV": 0.54, "gap_between_the_same_states_with_bare_exchange_eV": 5.7, "band_gap_with_spin_orbit_eV": null}, "ground_state": {"method": "r²SCAN+rVV10", "program": "dft", "energy_above_hull_meV_per_atom": 4, "band_gap_eV": 0.0, "band_gap_with_spin_orbit_eV": 0.0, "magnetic_order": "none"}, "notes_on_the_results": {"notes": ["On 144 k-points, with the screening and the empty bands cut off at 100 eV, G₀W₀'s gap is an unconverged 0.50 eV between the final edge states. Extrapolating the mesh, from 72 and 144 points, changes that by +0.03 eV. The DFT code's own correction for the incomplete basis, taken from two further runs on 72 k-points, one without it and one with it and with the program's own choice of bands and screening cutoff, changes it by +0.14 eV. The numerical error is about ±0.25 eV, mostly from the basis. The basis's share of that error isn't measured for this crystal, but is taken as 40% of the correction, and at least 0.25 eV.", "The compact d levels of Cu converge very slowly with the basis in GW, so where they form a band edge, the gap rests on the DFT code's correction for that basis, and may be off by a few tenths of an eV.", "The gap with spin–orbit coupling isn't given. The coupling's effect is taken from r²SCAN's band edges, and without a hybrid the crystal has hardly any gap.", "As is usual, this G₀W₀ takes only the self-energy's diagonal, and linearises the quasiparticle equation. The weights Z are from the runs without the basis correction.", "The DFT code gives the quasiparticle levels and their correction for the basis, and our own scripts extrapolate them in k-points and interpolate them onto a denser mesh of k-points."]}, "run_times": {"this_property": ["G₀W₀@HSE06 quasiparticle energies with their ground state (6 atoms, 36 k-points, 477 bands, 100 eV screening cutoff): 57 s on 16 vCPUs (AMD EPYC).", "G₀W₀@HSE06 quasiparticle energies with their ground state, 2 runs (6 atoms, 477 bands, 100 eV screening cutoff): 72 s (72 k-points) and 2.7 min (144 k-points) on 60 vCPUs (Intel Xeon).", "r²SCAN+rVV10 single point with band energies (6 atoms, 243 k-points, bands at 27 k-points): 45 s on 4 vCPUs (Intel Xeon).", "r²SCAN+rVV10 single point with band energies (6 atoms, 243 k-points, bands at 26 k-points): 25 s on 4 vCPUs (AMD EPYC).", "G₀W₀@HSE06 quasiparticle energies without the basis correction, with their ground state (6 atoms, 72 k-points, 477 bands, 100 eV screening cutoff): 11 min on 4 vCPUs (Intel Xeon).", "G₀W₀@HSE06 quasiparticle energies with the basis correction, with their ground state (6 atoms, 72 k-points, 296 bands, 100 eV screening cutoff): 11 min on 4 vCPUs (Intel Xeon).", "r²SCAN single point, 2 runs (6 atoms): 8 s (48 k-points) and 58 s (480 k-points) on 4 vCPUs (Intel Xeon).", "r²SCAN single point with band energies, 4 runs (6 atoms, 243 k-points): from 16 s (bands at 15 k-points) to 75 s (bands at 1,074 k-points) on 4 vCPUs, summing to 2.4 min.", "Together these used 5.9 vCPU-hours."]}}